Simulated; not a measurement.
{"formula": "BaCaAg2Sb2", "space_group": "P-3m1", "property": "effective masses", "method": {"name": "r²SCAN+rVV10 without spin–orbit coupling or phonons, as the bare bands' conductivity masses, averaged over each edge's carriers at 300 K", "program": "The DFT code and BoltzTraP2 26.3.1", "known_error": "Our tests don't cover masses that fail their checks, or that are from a gap under 0.1 eV."}, "notes": ["Carrier masses, by BoltzTraP2 on the DFT code's bands in r²SCAN+rVV10 without spin–orbit coupling, whose gap is 0.10 eV. They are averaged over the carriers in all of a band edge's valleys at 300 K, with one relaxation time. The figures in these notes are only a guide, and aren't given as values."], "caution": "Some of these results are doubtful; see the notes after them.", "structure": {"cell": {"a": 4.774, "c": 8.475}, "sites": [["Ba", "1a", 0, 0, 0], ["Ca", "1b", 0, 0, 0.5], ["Ag", "2d", "1/3", "2/3", 0.3], ["Sb", "2d", "1/3", "2/3", 0.7315]], "relaxed_in": "r²SCAN+rVV10", "starting_structure": "a calculated one from the Alexandria database"}, "values": {"electron_mass_mₑ": null, "hole_mass_mₑ": null}, "ground_state": {"method": "r²SCAN+rVV10", "program": "dft", "energy_above_hull_meV_per_atom": 1, "magnetic_order": "none"}, "notes_on_the_results": {"notes": ["Electrons, whose edge lies at M: 0.23 mₑ in the ab plane and 1.04 along c, with a harmonic mean of 0.31. Their density-of-states mass, with all bands and valleys, is 1.05 mₑ. At the edge's own wavevector, the next band lies 0.84 eV higher. Among the states within 0.1 eV of the edge, that vertical distance falls to about 0.64 eV.", "Holes, whose edge lies at Γ: 0.10 mₑ in the ab plane and 0.50 along c, with a harmonic mean of 0.14. Their density-of-states mass, with all bands and valleys, is 0.27 mₑ. Two bands meet at the edge, to within 5 meV.", "With a gap under 0.1 eV the masses are unsure, since a slight error in the levels could close it, or change a light mass greatly.", "The remaining notes are on the crystal's structure and ground state.", "In r²SCAN+rVV10, a gap as narrow as this crystal's is often half the real one, or less."]}, "run_times": {"this_property": ["r²SCAN+rVV10 single point with band energies (6 atoms, 320 k-points, bands at 44 k-points): 14 s on 4 vCPUs (AMD EPYC).", "r²SCAN+rVV10 single point with band energies, 5 runs (6 atoms, 320 k-points): from 5 s (bands at 252 k-points) to 12 s (bands at 320 k-points) on 16 vCPUs (AMD EPYC), summing to 44 s.", "BoltzTraP2, band interpolation and Boltzmann transport (6 atoms, 3 bands, 693 irreducible k-points): 50 s on 4 vCPUs (AMD EPYC).", "Together these used 16 vCPU-minutes."]}}